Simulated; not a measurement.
{"formula": "La2Pt3Ga5", "space_group": "Ibam", "property": "orbital make-up of the electronic states", "method": {"name": "r²SCAN, with Löwdin's projections of the states", "program": "our DFT code", "known_error": "In our tests on 61 crystals, our DFT code and VASP agreed within 0.05 eV on a centre and 1 point on a share nine times in ten, but another choice of orbitals often changes a share by 10 to 60% of itself, and typically moves a centre by 0.1 eV, or by 0.3 for an early metal's d and 0.7 for a metal's p."}, "notes": ["Our DFT code projects the states on free atoms' orbitals, made orthogonal by Löwdin's method, and our own script averages over energy, so counts and shares are approximate.", "A shell's centre is the mean energy of the middle 80% of its filled states, over all its element's atoms, and its marks are the means around their 10% and 90% points. Its count includes its share of the bonds, so a formally empty shell has one too.", "Energies are from the Fermi level, and states are counted down to −12 eV, or −17 for La 5d, Ga 4s and Ga 4p. A shell may have gaps between its marks, so its centre is a mean and needn't be a level. Weight in a distant band can pull a mark far out, and the centre too.", "Densities of states are of both spins, and are converged to about 5%, except beside narrow peaks and in dips. Those at the Fermi level are averaged over about 0.1 eV, so beside a steep edge they take in its tail.", "The rest of the states lies in shells that aren't named, such as most elements' outer s, or in no orbital, as between the atoms. Most metals' empty p shells aren't projected on, so their neighbours' counts and shares take in part of that weight.", "The d shell of La is wide enough to take in part of the neighbours' states, so its weight in the filled states and at the Fermi level can be too high.", "The f shell of La is empty in the free atom, so its count is mixed in from other states, and its weight in the filled states and at the Fermi level depends much on the projection.", "These states are calculated without spin–orbit coupling, which would split Pt 5d."], "values": {"filled_shells": {"La 5d": {"electrons_per_atom": 2.1, "centre_eV": -2.71, "lower_mark_eV": -7.2, "upper_mark_eV": -0.4}, "La 4f": {"electrons_per_atom": 0.2, "centre_eV": -1.98, "lower_mark_eV": -5.1, "upper_mark_eV": -0.2}, "Pt 5d": {"electrons_per_atom": 8.9, "centre_eV": -3.7, "lower_mark_eV": -5.3, "upper_mark_eV": -2.2}, "Ga 4s": {"electrons_per_atom": 1.1, "centre_eV": -6.73, "lower_mark_eV": -9.4, "upper_mark_eV": -2.0}, "Ga 4p": {"electrons_per_atom": 2.1, "centre_eV": -3.27, "lower_mark_eV": -7.4, "upper_mark_eV": -0.6}}, "states_at_the_fermi_level_per_eV_per_atom": 0.5, "mean_states_per_eV_per_atom_in_ranges_from_the_fermi_level": {"−1.5 to 0 eV": 0.47, "−0.3 to 0 eV": 0.41, "0 to 0.3 eV": 0.44, "0 to 1.5 eV": 0.37}, "shares_at_the_fermi_level_percent": {"Ga 4p": 39, "La 5d": 27, "Pt 5d": 21, "Ga 4s": 4, "La 4f": 4, "the rest": 5}, "states_at_the_fermi_level_per_eV_per_atom_of_its_element": {"La 5d": 0.69, "La 4f": 0.091, "Pt 5d": 0.35, "Ga 4s": 0.039, "Ga 4p": 0.39}}, "structure": {"cell": {"a": 10.437, "b": 12.624, "c": 5.902}, "sites": [["La", "8j", 0.2273, 0.3672, 0], ["Pt", "4a", 0, 0, 0.25], ["Pt", "8j", 0.1079, 0.6402, 0], ["Ga", "4b", 0.5, 0, 0.25], ["Ga", "8g", 0, 0.2191, 0.25], ["Ga", "8j", 0.1549, 0.1043, 0]], "relaxed_in": "r²SCAN", "starting_structure": "a calculated one from the Alexandria database"}, "ground_state": {"method": "r²SCAN", "program": "our DFT code", "energy_above_hull_meV_per_atom": 0, "magnetic_order": "none"}, "notes_on_the_results": {"notes": ["Within 1.5 eV of the Fermi level the density of states, per eV and atom and averaged over about 0.1 eV, is highest (0.59) at −1.30 eV. Within 1.5 eV of the Fermi level it is lowest (0.26) at +1.05 eV."]}, "run_times": {"this_property": ["Our DFT code, r²SCAN single point with density of states (20 atoms, 7×7×7 k-mesh, 13×13×13 k-mesh for the density of states): 6.8 min on 16 vCPUs (Intel Xeon)."]}}